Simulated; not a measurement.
{"formula": "MoS2", "space_group": "R3m", "property": "a dopant's or impurity's charge states, levels and formation energy", "of": {"defect": "interstitial Cr"}, "series": ["Guests between the atoms in MoS2 (R3m)", "Cr between the atoms in different crystals"], "results": {"r²SCAN+rVV10": {"method": {"name": "r²SCAN+rVV10 supercell at one k-point, searched from several starting structures in PBEsol, corrected for its size, and set against HSE06's band edges, with the energies of the states that are stable or nearly so from a larger supercell of 96 atoms at four k-points", "program": "VASP 6.6.1 for the supercells and the alignment of the band edges, and our DFT code for the host's permittivities, gap in HSE06 and competing phases, with our own scripts for the search, the relaxations and the size correction", "known_error": "As it's run here, against 10 measured levels of interstitials (all in Si or Ge), this method was 0.08 eV off on average, or 7% of the gap (18% at worst), where guessing mid-gap is 27% off. Any that it didn't find in the gap (2) count as at its edge. That passed our mark. The tests of the method as it's run here weren't blind: the calculation, and our rules for which values count, were refined after results on those cases had been seen, though nothing was fitted to them. Formation energies were checked only for 8 interstitial 3d metals in Si, and were 0.43 eV (16%) from measured ones on average, and mostly too low.", "formation_energies": "They are VASP's, all raised by 0.02 eV, which is our DFT code's difference from it on single points at a charge of +1, each with its own elements. That is because VASP's PAW files here are lighter."}, "values": {"host_band_gap_in_HSE06_eV": 1.43, "stable_charges": [2, 1, 0], "further_charges_may_be_stable": true, "transition_levels": [{"charges": "+2/+1", "above_valence_band_eV": 0.17, "below_conduction_band_eV": 1.26}, {"charges": "+1/0", "above_valence_band_eV": 1.39, "below_conduction_band_eV": 0.04}], "formation_energy_with_fermi_level_at_valence_band_top_eV": {"+3": 0.84, "+2": 0.44, "+1": 0.6, "0": 1.99}, "formation_energy_with_fermi_level_in_mid_gap_eV": 1.32, "growth_for_these_energies": {"favours_the_defect": "most", "chemical_potentials_from_elements_at_0_K_eV": {"Cr": -0.43}, "in_equilibrium_with": ["elemental Mo", "solid Cr₂S₃ from the Materials Project"]}, "unpaired_electrons": {"+2": 4, "+1": 5, "0": 4}, "capture_of_a_carrier": {"check_of_the_relaxation_energy": {"method": "r²SCAN+rVV10 in VASP, on its own structures, corrected for each cell's size", "in_the_first_supercell_at_one_k_point_eV": 0.04, "in_96_atoms_with_four_k_points_eV": 0.04}, "charge_before": 2, "captures": "electron", "zero_phonon_line_eV": 1.26, "relaxation_energy_eV": 0.04, "mean_phonon_energy_meV": null, "huang_rhys_factor": null, "classical_barrier_to_nonradiative_capture_eV": null, "emission_peak_if_radiative_eV": 1.22, "emission_width_at_300_K_eV": 0.11}}, "bader_charges": {"method": "Bader's partition of r²SCAN+rVV10's density in our DFT code, on VASP's structures and spins, in units of e. They are usually much smaller than formal charges.", "by_the_cell's_charge": {"+2": {"guest": 1.3, "nearest_neighbours": [{"element": "S", "count": 6, "mean_charge": -0.78, "in_the_perfect_crystal": -0.66}]}, "+1": {"guest": 1.17, "nearest_neighbours": [{"element": "S", "count": 6, "mean_charge": -0.79, "in_the_perfect_crystal": -0.66}]}, "0": {"guest": 1.15, "nearest_neighbours": [{"element": "S", "count": 6, "mean_charge": -0.8, "in_the_perfect_crystal": -0.66}]}}}, "second_code": {"method": "Our DFT code repeated the stable states in r²SCAN+rVV10 as single points on VASP's structures and spins, with its own PAW files and its own energies of the elements. It then searched each for a lower electronic state, with the spin free and the atoms held. The structures, the band edges, any change in a larger supercell and any hydrogen-like estimate are taken from the first calculation, so those aren't checked.", "levels_above_valence_band": {"(+2/+1)": {"VASP_eV": 0.17, "dft_eV": 0.2, "difference_as_percent_of_the_gap": 2.5}, "(+1/0)": {"VASP_eV": 1.39, "dft_eV": 1.39, "difference_as_percent_of_the_gap": 0.1}}, "formation_energy_from_the_elements_in_mid_gap": {"VASP_eV": 0.86, "dft_eV": 0.89, "difference_as_percent": 2.5}, "search_by_charge": {"+2": "It found no state more than 0.05 eV lower.", "+1": "It found no state more than 0.05 eV lower.", "0": "It found no state more than 0.05 eV lower."}}}, "HSE06": {"method": {"name": "HSE06 supercell at one k-point, with the atoms relaxed from where r²SCAN+rVV10 left them after a search in PBEsol, and corrected for its size, with r²SCAN+rVV10's changes of energy in a larger supercell of 96 atoms at four k-points", "program": "Our DFT code, after the semilocal runs in VASP 6.6.1, with our own scripts for the search, the relaxations and the size correction", "known_error": "As it's run here, against 9 measured levels of interstitials (all in Si or Ge), this method was 0.13 eV off on average, or 12% of the gap (28% at worst), where guessing mid-gap is 26% off. Any that it didn't find in the gap (2) count as at its edge. That missed our pass mark, since it lacked over a fifth of the levels. It gave no value for 1 more. The tests of the method as it's run here weren't blind: the calculation, and our rules for which values count, were refined after results on those cases had been seen, though nothing was fitted to them."}, "values": {"host_band_gap_eV": 1.3, "stable_charges": [2, 1, 0], "transition_levels": [{"charges": "+2/+1", "above_valence_band_eV": 0.25, "below_conduction_band_eV": 1.05}, {"charges": "+1/0", "above_valence_band_eV": 1.23, "below_conduction_band_eV": 0.07, "doubt": "One of its states may have a widely spread carrier, so it is less sure"}], "capture_of_a_carrier": {"check_of_the_relaxation_energy": {"method": "r²SCAN+rVV10 in VASP, on its own structures, corrected for each cell's size", "in_the_first_supercell_at_one_k_point_eV": 0.04, "in_96_atoms_with_four_k_points_eV": 0.04}, "charge_before": 2, "captures": "electron", "zero_phonon_line_eV": 1.05, "relaxation_energy_eV": 0.05, "mean_phonon_energy_meV": null, "huang_rhys_factor": null, "classical_barrier_to_nonradiative_capture_eV": null, "emission_peak_if_radiative_eV": 1.0, "emission_width_at_300_K_eV": 0.12}}}, "DD-RSH-CAM": {"method": {"name": "DD-RSH-CAM supercell at one k-point, with the atoms relaxed from where r²SCAN+rVV10 left them after a search in PBEsol, and corrected for its size, with r²SCAN+rVV10's changes of energy in a larger supercell of 96 atoms at four k-points", "program": "Our DFT code, after the semilocal runs in VASP 6.6.1, with our own scripts for the search, the relaxations and the size correction", "known_error": "As it's run here, against 9 measured levels of interstitials (all in Si or Ge), this method was 0.23 eV off on average, or 20% of the gap (54% at worst), and mostly too high, where guessing mid-gap is 26% off. Any that it didn't find in the gap (2) count as at its edge. That missed our pass mark, since it lacked over a fifth of the levels. It gave no value for 1 more. The tests of the method as it's run here weren't blind: the calculation, and our rules for which values count, were refined after results on those cases had been seen, though nothing was fitted to them."}, "values": {"host_band_gap_eV": 1.32, "stable_charges": [2, 1, 0], "transition_levels": [{"charges": "+2/+1", "above_valence_band_eV": 0.44, "below_conduction_band_eV": 0.88}, {"charges": "+1/0", "above_valence_band_eV": 1.21, "below_conduction_band_eV": 0.11, "doubt": "One of its states may have a widely spread carrier, so it is less sure"}], "capture_of_a_carrier": {"check_of_the_relaxation_energy": {"method": "r²SCAN+rVV10 in VASP, on its own structures, corrected for each cell's size", "in_the_first_supercell_at_one_k_point_eV": 0.04, "in_96_atoms_with_four_k_points_eV": 0.04}, "charge_before": 2, "captures": "electron", "zero_phonon_line_eV": 0.88, "relaxation_energy_eV": 0.04, "mean_phonon_energy_meV": null, "huang_rhys_factor": null, "classical_barrier_to_nonradiative_capture_eV": null, "emission_peak_if_radiative_eV": 0.84, "emission_width_at_300_K_eV": 0.11}}}}, "agreement": "The functionals r²SCAN+rVV10, HSE06 and DD-RSH-CAM agree that this defect can turn positive (a donor level), and that it is stable at a charge of +2, +1 and 0. A level counts here however deep it is, and needn't dope the crystal. Further charges may be stable in r²SCAN+rVV10. Of the levels that can be compared, (+2/+1) differs most: r²SCAN+rVV10, HSE06 and DD-RSH-CAM put it 12%, 19% and 33% of the way up their gaps, and differ by 21% of the gap. These results aren't independent: the hybrids start from r²SCAN+rVV10's structures and spins, or from each other's, and try no other charge, and r²SCAN+rVV10 takes HSE06's band edges.", "formation_energy_from_the_elements_in_mid_gap": {"about": "The guest comes from its element at 0 K, and any atom that it replaces returns to its own, so no compound limits their chemical potentials. The Fermi level is in the middle of HSE06's gap, and each method has its own lowest charge there. The elements have r²SCAN's structures and magnetic orders in each method, but for weak moments and moves worth under 0.05 eV, and any change that r²SCAN found in a larger supercell is added in each. Unless it's noted otherwise, the r²SCAN and rev-vdW-DF2 values are VASP's, shifted by our DFT code's difference from it on single points in r²SCAN. The HSE06 value comes from the same code and supercells as its levels, with no dispersion forces. The rev-vdW-DF2 value comes from single points in VASP on r²SCAN's structures and spins, at each charge within 0.5 eV of the lowest in r²SCAN. HSE06's and rev-vdW-DF2's formation energies haven't been checked against measurements. HSE06's value rests on elemental Cr, and a hybrid is poorly suited to a magnetic metal.", "r²SCAN+rVV10": {"program": "VASP, shifted towards our DFT code", "charge": 1, "energy_eV": 0.89}, "HSE06": {"program": "our DFT code", "charge": 1, "energy_eV": 0.82, "by_charge_with_fermi_level_at_valence_band_top_eV": {"+2": -0.08, "+1": 0.17, "0": 1.4}}, "rev-vdW-DF2": {"program": "VASP, shifted towards our DFT code", "charge": 1, "energy_eV": 1.48}, "agreement": {"on_the_sign": "they agree", "spread_eV": 0.66, "spread_as_percent_of_the_mean_size": 62}}, "explaining_quantities": {"about": "These are for the first supercell, and the charges that came out stable, except those whose energy is only an estimate. Each functional relaxes from the last one's structure, and stops once it's predicted to gain under 8 meV more (16 in r²SCAN, after its first step), so distances may be a few hundredths of an Å off its own minimum, or still the last one's. One k-point can split bonds that should be equal, by as much as 6% for a soft centre in a narrow gap, and so a splitting of that size doesn't show a real distortion. A guest's move off its site may be false too. Orbitals are Kohn–Sham ones at the supercell's one k-point, which misses the band edges, and count from that functional's own valence-band top with no correction for the cell's charge, so they aren't transition levels. The nearest atoms needn't all be bonded.", "host_band_edges_on_r²SCAN+rVV10's_structure_with_the_mean_potentials_aligned": {"r²SCAN+rVV10": {"valence_band_top_eV": 0.0, "conduction_band_bottom_eV": 1.03}, "HSE06": {"valence_band_top_eV": -0.29, "conduction_band_bottom_eV": 1.14}}, "host_static_permittivity_in_r²SCAN_principal_values": [5.9, 14.9, 14.9], "r²SCAN+rVV10": {"moments_and_shares": "within VASP's atomic spheres", "by_charge": {"+2": {"nearest_atoms_Å": {"S": [2.38, 2.4, 2.4, 2.4, 2.47, 2.47]}, "largest_move_of_a_host_atom_Å": 0.07, "the_cell's_moment_μB": 4, "moment_on_the_guest_μB": 3.18, "highest_filled_orbital": {"eV": -0.07, "percent_on_the_guest": 52}, "lowest_empty_orbital": {"eV": 0.29, "percent_on_the_guest": 47}}, "+1": {"no_atom_moved_in_this_functional": true, "nearest_atoms_Å": {"S": [2.37, 2.37, 2.38, 2.46, 2.48, 2.49], "Mo": [2.96]}, "largest_move_of_a_host_atom_Å": 0.08, "the_cell's_moment_μB": 5, "moment_on_the_guest_μB": 3.43, "highest_filled_orbital": {"eV": 0.31, "percent_on_the_guest": 47}, "lowest_empty_orbital": {"eV": 1.01, "percent_on_the_guest": 4}}, "0": {"nearest_atoms_Å": {"S": [2.36, 2.36, 2.38, 2.48, 2.5, 2.5]}, "largest_move_of_a_host_atom_Å": 0.08, "the_cell's_moment_μB": 4, "moment_on_the_guest_μB": 3.4, "highest_filled_orbital": {"eV": 0.91, "percent_on_the_guest": 3}, "lowest_empty_orbital": {"eV": 1.02, "percent_on_the_guest": 2}}}}, "HSE06": {"moments_and_shares": "Hirshfeld's and Voronoi's, in our DFT code", "by_charge": {"+2": {"nearest_atoms_Å": {"S": [2.4, 2.4, 2.43, 2.43, 2.49, 2.49]}, "largest_move_of_a_host_atom_Å": 0.07, "the_cell's_moment_μB": 4, "moment_on_the_guest_μB": 3.47, "highest_filled_orbital": {"eV": -0.59, "percent_on_the_guest": 39}, "lowest_empty_orbital": {"eV": 1.04, "percent_on_the_guest": 38}}, "+1": {"nearest_atoms_Å": {"S": [2.4, 2.4, 2.41, 2.49, 2.5, 2.51], "Mo": [2.99]}, "largest_move_of_a_host_atom_Å": 0.07, "the_cell's_moment_μB": 5, "moment_on_the_guest_μB": 3.83, "highest_filled_orbital": {"eV": 0.25, "percent_on_the_guest": 44}, "lowest_empty_orbital": {"eV": 1.45, "percent_on_the_guest": 1}}, "0": {"nearest_atoms_Å": {"S": [2.39, 2.4, 2.41, 2.5, 2.52, 2.52], "Mo": [2.95]}, "largest_move_of_a_host_atom_Å": 0.09, "the_cell's_moment_μB": 4, "moment_on_the_guest_μB": 3.83, "highest_filled_orbital": {"eV": 0.91, "percent_on_the_guest": 1}, "lowest_empty_orbital": {"eV": 1.5, "percent_on_the_guest": 1}}}}, "DD-RSH-CAM": {"moments_and_shares": "Hirshfeld's and Voronoi's, in our DFT code", "by_charge": {"+2": {"nearest_atoms_Å": {"S": [2.41, 2.41, 2.44, 2.45, 2.5, 2.5]}, "largest_move_of_a_host_atom_Å": 0.08, "the_cell's_moment_μB": 4, "moment_on_the_guest_μB": 3.55, "highest_filled_orbital": {"eV": -0.64, "percent_on_the_guest": 1}, "lowest_empty_orbital": {"eV": 1.3, "percent_on_the_guest": 23}}, "+1": {"nearest_atoms_Å": {"S": [2.41, 2.41, 2.42, 2.49, 2.51, 2.51], "Mo": [3.0]}, "largest_move_of_a_host_atom_Å": 0.07, "the_cell's_moment_μB": 5, "moment_on_the_guest_μB": 3.94, "highest_filled_orbital": {"eV": 0.17, "percent_on_the_guest": 43}, "lowest_empty_orbital": {"eV": 1.48, "percent_on_the_guest": 1}}, "0": {"nearest_atoms_Å": {"S": [2.42, 2.42, 2.43, 2.5, 2.52, 2.52], "Mo": [2.98]}, "largest_move_of_a_host_atom_Å": 0.09, "the_cell's_moment_μB": 4, "moment_on_the_guest_μB": 3.96, "highest_filled_orbital": {"eV": 0.87, "percent_on_the_guest": 1}, "lowest_empty_orbital": {"eV": 1.51, "percent_on_the_guest": 1}}}}}, "structure": {"host": {"relaxed_in": "r²SCAN+rVV10", "relaxed_by": "our DFT code", "cell": {"a": 3.175, "c": 18.585}, "sites": [["Mo", "3a", 0, 0, 0], ["S", "3a", 0, 0, 0.2497], ["S", "3a", 0, 0, 0.417]], "starting_structure": "a measured one from the Crystallography Open Database"}, "defect_in_r²SCAN+rVV10": {"supercell_vectors_Å": [[6.351, -3.667, -6.195], [0.0, 7.333, -6.195], [6.351, 3.667, 6.195]], "the_16_nearest_atoms_from_the_guest_by_charge_Å": {"+2": [["S", 0.0, 1.88, 1.46], ["S", 0.0, -1.77, -1.61], ["S", -1.65, -0.91, 1.49], ["S", 1.65, -0.91, 1.49], ["S", -1.59, 0.97, -1.62], ["S", 1.59, 0.97, -1.62], ["Mo", 0.0, 0.02, 3.05], ["Mo", -1.6, -0.88, -3.18], ["Mo", 1.6, -0.88, -3.18], ["Mo", 0.0, 1.88, -3.19], ["S", 0.0, -3.63, 1.47], ["S", -3.19, 1.86, 1.46], ["S", 3.19, 1.86, 1.47], ["S", -3.18, -1.79, -1.6], ["S", 3.18, -1.78, -1.6], ["S", 0.0, 3.7, -1.6]], "+1": [["S", -1.65, -0.94, 1.42], ["S", 1.66, -0.94, 1.42], ["S", 0.01, 1.92, 1.41], ["S", 0.0, -1.82, -1.66], ["S", -1.58, 0.94, -1.67], ["S", 1.59, 0.94, -1.66], ["Mo", 0.0, 0.01, 2.96], ["Mo", -1.59, -0.9, -3.23], ["Mo", 1.6, -0.9, -3.23], ["Mo", 0.01, 1.85, -3.23], ["S", 0.01, -3.66, 1.42], ["S", -3.18, 1.85, 1.42], ["S", 3.19, 1.85, 1.42], ["S", -3.17, -1.81, -1.66], ["S", 3.18, -1.81, -1.66], ["S", 0.01, 3.68, -1.66]], "0": [["S", 1.66, -0.94, 1.39], ["S", -1.66, -0.93, 1.4], ["S", -0.01, 1.92, 1.41], ["S", 0.0, -1.81, -1.69], ["S", 1.59, 0.94, -1.68], ["S", -1.59, 0.94, -1.68], ["Mo", 0.02, 0.01, 2.96], ["Mo", 1.61, -0.91, -3.24], ["Mo", -1.61, -0.91, -3.25], ["Mo", 0.0, 1.86, -3.25], ["S", 0.0, -3.65, 1.41], ["S", 3.17, 1.85, 1.39], ["S", -3.19, 1.85, 1.39], ["S", 3.17, -1.81, -1.66], ["S", -3.17, -1.81, -1.65], ["S", 0.0, 3.68, -1.67]]}}}, "notes": {"on all the methods": ["Charges from +4 to −4 were calculated, in a supercell of 48 atoms whose images lie 9.6 Å apart. There, at one mean-value k-point, away from Γ, VASP relaxed 102 defect structures with PBEsol, and then, with r²SCAN+rVV10, the best at each charge that the defect held. A relaxation stops, often at its first step in the second functional, once it is predicted to gain under 4 meV more in the first or 8 meV in the second (16 after its first step), and that gain is counted. One that runs out of steps may have up to 50 meV left. The size correction (after Kumagai and Oba) uses a static permittivity of 5.9 to 14.9 by axis. That correction takes the crystal as uniform, and served for the search's comparisons of sites, structures and spins in PBEsol and r²SCAN+rVV10, and for relaxation energies. For the formation energies and levels it was then replaced, in each functional and supercell, by a like correction for a Gaussian charge in a stack of dielectric slabs, one for each layer, with 0.7 Å of vacuum between them and the same overall permittivities. That includes a dipole across the nearest gap between layers, whose size was matched to the far atoms' potentials. None of the tests against measurements used the slabs. Of the structures in PBEsol, 40 began from random places, at charges of +3, +2, +1 and 0, and two of these came to no usable end. Where PBEsol left other forms near the best there, the lowest few were relaxed in r²SCAN+rVV10 too. Last, two in PBEsol began from the best structure of a nearby charge. That stage found no clearly lower state that is counted.", "Only its likeliest places and some random ones were calculated, so a lower one may have been missed.", "A guest that takes a host atom's site, and leaves that atom between the others, can count as this defect too, but the search often misses such forms. The values aren't compared with those of the two as separate defects, which may cost less.", "Only the nearest neighbours are listed, so longer bonds may be left out.", "Every value leaves out spin–orbit coupling, which in r²SCAN+rVV10 narrows the host's gap by 0.03 eV (3%).", "The host was relaxed with its symmetry kept. On a coarser k-mesh that both codes took, VASP's gap with the supercell's PAW files differs from our DFT code's in HSE06 by +0.014 eV (+1.0%), and in DD-RSH-CAM by +0.005 eV (+0.4%).", "DD-RSH-CAM's share of exact exchange comes from the electronic permittivity in r²SCAN, and wasn't made self-consistent. Fitted to the screening in the random-phase approximation on r²SCAN's bands, its inverse range is 1.39 Å⁻¹.", "The search can still miss a lower structure. In 91 settled defects of a random sample, twelve further random starting structures at each charge that they held lowered the least energy at some Fermi level by over 0.1 eV in 11, in r²SCAN's first supercell. The median of those falls was 0.4 eV (17% of the gap), and the largest 1.9 eV. Counting unstable charges too, 27 of 424 states fell by over 0.1 eV. This record's values include no such further random structures.", "To scale any error here, 0.1 eV is 7% of this crystal's gap in HSE06. The tests and other runs of ours that the methods' notes cite mostly used earlier builds of the programs."], "on r²SCAN+rVV10": ["Aligned by the mean electrostatic potential, HSE06's valence-band top lies 0.29 eV below r²SCAN+rVV10's, and its conduction-band bottom 0.11 eV above r²SCAN+rVV10's, whose gap is 1.03 eV with the supercell's settings. Unless it is said below, a deep level stays put while those edges move, so its depth changes by that edge's shift.", "With r²SCAN+rVV10, VASP also relaxed the states that are stable or nearly so in a larger supercell, of 96 atoms whose images lie 12.7 Å apart, and corrected them likewise. That changed their energies by +0.04 eV at +2, −0.02 eV at +1 and +0.11 eV at 0. In that cell they and the perfect crystal were last relaxed with four k-points in place of one, which by itself changed their energies by up to 0.01 eV, except that a state with a trapped or a widely spread carrier kept one, and takes that change from a state without it. The results include those changes, while the structures and the relaxation that follows a capture are the first cell's. Any other charge takes the change of the nearest one that was repeated. Counting from the valence-band top, the first cell alone gave (+2/+1) at 0.23 eV; (+1/0) at 1.25 eV. A still larger cell might move (+1/0) by up to as much again, either way.", "At a charge of 0 the electron has a wide orbital made of the band's own states, so that electron's energy is counted from the conduction-band bottom, and moves with it from r²SCAN to HSE06.", "At a charge of +2, with four unpaired electrons and 87% of the atoms' spin on one Cr, it has 6 S at 2.38 to 2.47 Å. At a charge of +1, with five unpaired electrons and 78% of the atoms' spin on one Cr, it has 6 S at 2.37 to 2.49 Å. At a charge of 0, with four unpaired electrons and 84% of the atoms' spin on one Cr, it has 6 S at 2.36 to 2.50 Å.", "From its element at 0 K, whatever else that would form, it costs 0.43 eV less.", "At a charge of +2 the defect can capture an electron from the conduction-band bottom, which frees 1.26 eV. The atoms then move, by 1.0 amu^½ Å in mass-weighted distance, and give 0.04 eV to phonons, so the emission peaks at 1.22 eV. They relax too little within the cell for the phonons' energy to be told from noise, but by a classical estimate the band is 0.11 eV wide at half its height at 300 K. As it came, that energy is 33 meV, for a Huang–Rhys factor of 1.3, which is only for information. The two states' parabolas cross 8.9 eV up, which is the classical barrier to capture without light. Any error in HSE06's gap passes into these energies. This isn't the light of a transition within Cr's own d or f shells, which wasn't calculated. With so little relaxation the barrier can't be told from noise either. In our tests of an earlier version of this method in GaN, emission peaks were 0.15 to 0.9 eV too low, or 4 to 26% of its gap.", "Each layer's mean position in its plane was held, since in a supercell one defect can make whole layers slide, as it couldn't in a large crystal. Where Cr has a partly filled d or f shell, its levels are less sure, since r²SCAN misplaces such a shell. At a charge of −2 a state with four unpaired electrons lay lowest in PBEsol, but had some of its charge in a band. So the one that was kept, with two unpaired electrons, may be an excited state, and that charge more stable than it seems. That near the valence-band top, and at so high a charge, (+2/+1) may not lie in the gap at all, given the error of the correction for the cell's size.", "With the Fermi level at the valence-band top, the formation energy is 7.73 eV at a charge of −3. By these runs that charge is never stable, and in a larger cell the defect may not keep it.", "No formation energy is given at a charge of −2 or −4, where the spin that lay lowest in PBEsol had some of its charge in a band, so that the one that was kept may be an excited state.", "At a charge of +3, where it isn't stable, the last carriers may be the band's own, which only so small a cell holds near the defect. The size correction reaches 2.0 eV in the first supercell, so the energy at a charge of +3 is less sure. The level (+2/+1) lies inside r²SCAN's own valence band, and would leave the gap if it moved with that edge to HSE06's.", "The chemical potentials rest on energies at 0 K in r²SCAN+rVV10, by our DFT code, of the elements, the host and any competing phases, each relaxed within its symmetry and searched for lower magnetic states in small cells. Those phases were picked from lists of known and predicted crystals by earlier calculations and learned potentials' estimates, so one may have been missed. Unmeasured cells that seem to be only the host with a little of the guest weren't counted."], "on HSE06": ["Our DFT code then relaxed the perfect cell and nine of the defect's structures in HSE06, on the same lattice but without dispersion forces. The perfect cell's atoms moved by up to 0.02 Å, which gained 0.12 eV, and the defect's structures were given the same moves beforehand. The valence-band top and the gap of 1.30 eV are HSE06's by our DFT code for the crystal's own cell, whose atoms were relaxed likewise, but on a k-mesh and with its symmetry kept. That narrowed the gap by 0.13 eV.", "A carrier is widely spread in the hybrid. Such an electron's level is less sure, and for interstitial 3d metals in Si has come out too shallow.", "At each structure's end our DFT code searched for a lower electronic state, with the net spin free. The atoms were held in that search, so it can miss a state that is lower only once they have moved. At a charge of −4 the state that counts is that search's, with opposed moments and no net spin, and lies 1.50 eV below the state with no net spin from which the search began, which is part of its gain on relaxing.", "With r²SCAN+rVV10, VASP also relaxed the states that are stable or nearly so in a larger supercell, of 96 atoms whose images lie 12.7 Å apart, and corrected them likewise. That changed their energies by +0.04 eV at +2, −0.02 eV at +1 and +0.11 eV at 0. In that cell they and the perfect crystal were last relaxed with four k-points in place of one, which by itself changed their energies by up to 0.01 eV, except that a state with a trapped or a widely spread carrier kept one, and takes that change from a state without it. HSE06 wasn't run in that cell, and its energies at those charges are given the same changes. A still larger cell might move a level by up to as much again, either way. Any other charge takes the change of the nearest one that was repeated.", "As the Fermi level rises through the gap, the defect's charge goes from +2 to +1, then 0. (+2/+1) lies 0.25 eV above the valence-band top and 1.05 eV below the conduction-band bottom. (+1/0) lies 1.23 eV above the valence-band top and 0.07 eV below the conduction-band bottom. No negative state was found to be stable in the gap.", "Counting from the valence-band top, the study from r²SCAN+rVV10's energies, in HSE06's gap of 1.43 eV on r²SCAN's structure, has (+2/+1) at 0.17 eV; (+1/0) at 1.39 eV.", "At a charge of +2, with four unpaired electrons and 86% of the atoms' spin on one Cr, it has 6 S at 2.40 to 2.49 Å. At a charge of +1, with five unpaired electrons and 76% of the atoms' spin on one Cr, it has 6 S at 2.40 to 2.51 Å. At a charge of 0, with four unpaired electrons and 70% of the atoms' spin on one Cr, it has 6 S at 2.39 to 2.52 Å.", "The defect's own relaxation in HSE06 gained 0.01 eV at +3, 0.01 eV at +2, 0.02 eV at +1, 0.06 eV at 0, 0.20 eV at −2, 0.34 eV at −3 and 1.53 eV at −4. At a charge of 0 a carrier has a wide orbital, which in so small a cell gains up to 0.15 eV too much by exchange with itself, so it may be bound that much less.", "At a charge of +2 the defect can capture an electron from the conduction-band bottom, which frees 1.05 eV. The atoms then move, by 1.0 amu^½ Å in mass-weighted distance, and give 0.05 eV to phonons, so the emission peaks at 1.00 eV. They relax too little within the cell for the phonons' energy to be told from noise, but by a classical estimate the band is 0.12 eV wide at half its height at 300 K. As it came, that energy is 31 meV, for a Huang–Rhys factor of 1.6, which is only for information. The two states' parabolas cross 5.2 eV up, which is the classical barrier to capture without light. Any error in HSE06's gap passes into these energies. This isn't the light of a transition within Cr's own d or f shells, which wasn't calculated. With so little relaxation the barrier can't be told from noise either. This hybrid's light, as it's calculated here, wasn't checked against measurement.", "Each layer's mean position in its plane was held, since in a supercell one defect can make whole layers slide, as it couldn't in a large crystal. Where Cr has a partly filled d or f shell, its levels are less sure, since its starting structures and spins come from semilocal functionals, and a hybrid too can misplace such a shell. That near the valence-band top, and at so high a charge, (+2/+1) may not lie in the gap at all, given the error of the correction for the cell's size.", "These further numbers aren't settled. Another state at a charge of −4 isn't counted, since a carrier is held only weakly or loosely, and a distortion that wasn't calculated might trap it. If it is counted, then by HSE06's own states, at +3, +2, +1, 0, −2, −3 and −4, the uncounted state at a charge of −4 misses being stable by 1.42 eV. The energy of so spread an electron depends on the cell. At its one k-point, the perfect crystal's lowest empty level lies 0.23 eV above the conduction-band bottom, and the electron gains up to 0.15 eV by exchange with itself."], "on DD-RSH-CAM": ["Our DFT code then relaxed the perfect cell and nine of the defect's structures in DD-RSH-CAM, on the same lattice but without dispersion forces. The perfect cell's atoms moved by up to 0.02 Å, which gained 0.13 eV, and the defect's structures were given the same moves beforehand. The valence-band top and the gap of 1.32 eV are DD-RSH-CAM's by our DFT code for the crystal's own cell, whose atoms were relaxed likewise, but on a k-mesh and with its symmetry kept. That narrowed the gap by 0.13 eV. DD-RSH-CAM's share of exact exchange falls from 100% at short range to 8% at long range, which is the inverse of the crystal's electronic permittivity, and is half way between at 0.3 Å. Where a band edge is made of d levels whose shell isn't full, DD-RSH-CAM's gap can be far too wide: by 1 to 3 eV in the monoxides from MnO to NiO (Liu et al., 2020, J. Phys.: Condens. Matter 32, 015502). In our tests it is 0.7 eV too wide in TiO₂, whose shell is empty, and in LiCoO₂, whose cobalt has no moment, it is 6.5 eV where HSE06 gives 4.2.", "A carrier is widely spread in the hybrid. Such an electron's level is less sure, and for interstitial 3d metals in Si has come out too shallow.", "At each structure's end our DFT code searched for a lower electronic state, with the net spin free. The atoms were held in that search, so it can miss a state that is lower only once they have moved. At a charge of −4 the state that counts is that search's, with opposed moments and no net spin, and lies 2.64 eV below the state with no net spin from which the search began, which is part of its gain on relaxing.", "With r²SCAN+rVV10, VASP also relaxed the states that are stable or nearly so in a larger supercell, of 96 atoms whose images lie 12.7 Å apart, and corrected them likewise. That changed their energies by +0.04 eV at +2, −0.02 eV at +1 and +0.11 eV at 0. In that cell they and the perfect crystal were last relaxed with four k-points in place of one, which by itself changed their energies by up to 0.01 eV, except that a state with a trapped or a widely spread carrier kept one, and takes that change from a state without it. DD-RSH-CAM wasn't run in that cell, and its energies at those charges are given the same changes. A still larger cell might move a level by up to as much again, either way. Any other charge takes the change of the nearest one that was repeated.", "As the Fermi level rises through the gap, the defect's charge goes from +2 to +1, then 0. (+2/+1) lies 0.44 eV above the valence-band top and 0.88 eV below the conduction-band bottom. (+1/0) lies 1.21 eV above the valence-band top and 0.11 eV below the conduction-band bottom. No negative state was found to be stable in the gap.", "Counting from the valence-band top, the study from r²SCAN+rVV10's energies, in HSE06's gap of 1.4 eV, has (+2/+1) at 0.17 eV; (+1/0) at 1.39 eV. That puts (+2/+1) 1.26 eV and (+1/0) 0.04 eV below HSE06's conduction-band bottom.", "At a charge of +2, with four unpaired electrons and 88% of the atoms' spin on one Cr, it has 6 S at 2.41 to 2.50 Å. At a charge of +1, with five unpaired electrons and 78% of the atoms' spin on one Cr, it has 6 S at 2.41 to 2.51 Å. At a charge of 0, with four unpaired electrons and 70% of the atoms' spin on one Cr, it has 6 S at 2.42 to 2.52 Å.", "The defect's own relaxation in DD-RSH-CAM gained 0.01 eV at +3, 0.03 eV at +2, 0.04 eV at +1, 0.08 eV at 0, 0.26 eV at −2, 0.47 eV at −3 and 2.66 eV at −4. At a charge of 0 a carrier has a wide orbital, which in so small a cell gains up to 0.17 eV too much by exchange with itself, so it may be bound that much less.", "At a charge of +2 the defect can capture an electron from the conduction-band bottom, which frees 0.88 eV. The atoms then move, by 1.0 amu^½ Å in mass-weighted distance, and give 0.04 eV to phonons, so the emission peaks at 0.84 eV. They relax too little within the cell for the phonons' energy to be told from noise, but by a classical estimate the band is 0.11 eV wide at half its height at 300 K. As it came, that energy is 31 meV, for a Huang–Rhys factor of 1.3, which is only for information. The two states' parabolas cross 4.3 eV up, which is the classical barrier to capture without light. Any error in DD-RSH-CAM's gap passes into these energies. This isn't the light of a transition within Cr's own d or f shells, which wasn't calculated. With so little relaxation the barrier can't be told from noise either. This hybrid's light, as it's calculated here, wasn't checked against measurement.", "Each layer's mean position in its plane was held, since in a supercell one defect can make whole layers slide, as it couldn't in a large crystal. Where Cr has a partly filled d or f shell, its levels are less sure, since its starting structures and spins come from semilocal functionals, and a hybrid too can misplace such a shell.", "These further numbers aren't settled. Another state at a charge of −4 isn't counted, since a carrier is held only weakly or loosely, and a distortion that wasn't calculated might trap it. If it is counted, then by DD-RSH-CAM's own states, at +3, +2, +1, 0, −2, −3 and −4, the uncounted state at a charge of −4 misses being stable by 1.24 eV. The energy of so spread an electron depends on the cell. At its one k-point, the perfect crystal's lowest empty level lies 0.22 eV above the conduction-band bottom, and the electron gains up to 0.17 eV by exchange with itself."]}, "run_times": ["HSE06 single point, with a search for lower states, in our DFT code, 2 runs (48 to 49 atoms): 719 to 849 s each on 8 vCPUs (Intel Xeon).", "HSE06 relaxation, with a search for lower states, in our DFT code, 10 runs (48 to 49 atoms): 346 to 4,568 s each on 8 vCPUs (AMD EPYC, Intel Xeon).", "HSE06 band edges of the host in our DFT code, 2 runs (3 atoms): 21 to 24 s each on 16 vCPUs (Intel Xeon).", "HSE06 relaxation of the host's own cell in our DFT code (3 atoms): 12 s on 8 vCPUs (AMD EPYC).", "DD-RSH-CAM single point, with a search for lower states, in our DFT code, 2 runs (48 to 49 atoms): 359 to 2,020 s each on 8 vCPUs (AMD EPYC, Intel Xeon).", "DD-RSH-CAM relaxation, with a search for lower states, in our DFT code, 10 runs (48 to 49 atoms): 122 to 6,953 s each on 8 vCPUs (AMD EPYC, Intel Xeon).", "DD-RSH-CAM band edges of the host in our DFT code, 2 runs (3 atoms): 17 to 25 s each on 16 vCPUs (AMD EPYC, Intel Xeon).", "DD-RSH-CAM relaxation of the host's own cell in our DFT code (3 atoms): 15 s on 8 vCPUs (Intel Xeon).", "HSE06 single point of a reference in our DFT code (2 atoms): 29 s on 8 vCPUs (AMD EPYC).", "r²SCAN+rVV10 single point, with a search for lower states, in our DFT code, 4 runs (48 to 49 atoms): 73 to 233 s each on 8 vCPUs (Intel Xeon).", "r²SCAN+rVV10 single point of a reference in our DFT code (2 atoms): 6 s on 8 vCPUs (AMD EPYC)."]}